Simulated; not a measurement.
{"formula": "LaPO4", "space_group": "P2_1/c", "property": "the gap and the moments in HISS, a hybrid with two range separations", "method": {"name": "a middle-range hybrid, starting from the crystal as relaxed in r²SCAN", "program": "dft", "run_in": "HISS", "in_general": "HISS has exact exchange only at middle range (Lucero et al., 2012). Spin–orbit coupling and zero-point motion are left out. Allowing for those, in our tests it usually beat HSE06 in main-group semiconductors above 1.5 eV (tetrahedral ones mostly within 0.3), copper and silver halides, and wide-gap ionic crystals, though there it stays too narrow. Narrower gaps were too wide, and transition-metal oxides' by up to 3 eV. The DFT code gives the levels and the moments, and our own scripts find the band edges among them.", "caveats": ["The authors of HISS fitted its three parameters partly to the band gaps of a small set of solids, and this crystal may have been among them."]}, "notes": ["The DFT code calculated the crystal as relaxed in r²SCAN, with no atom moved, in HISS, which has exact exchange only at middle range, on PBE: at most 36%, where two electrons are 0.8 Å apart, and none where they meet or are far apart."], "values": {"band_gap_by_HISS_in_eV": 8.48, "excess_of_the_least_direct_gap_over_the_band_gap_by_HISS_in_eV": 0.12}, "structure": {"cell": {"a": 6.511, "b": 7.098, "c": 8.299, "beta": 126.42}, "sites": [["La", "4e", 0.1818, 0.16, 0.2826], ["P", "4e", 0.3078, 0.6637, 0.1953], ["O", "4e", 0.1172, 0.6694, 0.6194], ["O", "4e", 0.1959, 0.5078, 0.2507], ["O", "4e", 0.3292, 0.6074, 0.0264], ["O", "4e", 0.4187, 0.215, 0.1291]], "relaxed_in": "r²SCAN", "starting_structure": "a measured one from the Crystallography Open Database"}, "notes_on_the_results": {"notes": ["Band gap (HISS): 8.48 eV, indirect, from the zone-boundary point k = (0.5, 0, 0) to Γ. The least direct gap is 8.60 eV, at Γ. r²SCAN's own gap is 5.37 eV, from the zone-boundary point k = (0.5, 0, 0) to a point near k = (0.32, 0, −0.37), and its least direct gap is 5.39 eV. Here k is in the reciprocal axes of the conventional cell."]}, "run_times": {"this_calculation": ["HISS single point with band energies (24 atoms, 3×3×3 k-mesh, bands at 8 k-points): 2.5 min on 16 vCPUs (AMD EPYC)."]}}